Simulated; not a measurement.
{"material": "amorphous Ti₈₀Nb₁₂Pb₈ oxide", "nominal_atomic_percent": {"Nb": 4.03, "O": 66.44, "Pb": 2.68, "Ti": 26.85}, "how_its_cells_were_made": "The learned potential PET-MAD-S 1.6 cooled 6 melts of about 100 atoms (starting temperature 2800 to 3100 K) at 61 to 68 K/ps, with its pressure corrected to DFT's, to 45% of their starting temperature, and then to 300 K in a few ps. VASP, in r²SCAN+rVV10 without spin, then relaxed each glass's atoms and volume at 0 K. Springs kept the hot anions from pairing. So fast a quench leaves more disorder than a real glass has, and the composition may really crystallise or unmix.", "cell": "Number 6 of 6. One cell's values scatter about the glass's.", "atoms_in_the_cell": {"Nb": 4, "O": 66, "Pb": 2, "Ti": 27}, "structure": {"method": "A learned potential's quench, last relaxed in r²SCAN+rVV10 by our DFT code.", "cubic_cell_side_angstrom": 10.428, "positions_angstrom": {"Nb": [[5.37, 7.58, 2.45], [5.16, 4.12, 6.76], [3.77, 7.91, 5.9], [7.7, 5.73, 10.13]], "O": [[3.92, 2.18, 5.86], [10.21, 3.39, 2.93], [7.16, 1.31, 8.47], [9.65, 3.59, 6.79], [4.8, 8.81, 9.07], [3.16, 6.22, 9.98], [2.97, 6.66, 4.79], [1.2, 8.04, 0.51], [9.88, 1.83, 0.78], [10.38, 5.83, 5.68], [1.8, 7.9, 2.91], [2.37, 10.41, 9.14], [1.14, 2.62, 5.33], [8.94, 2.65, 9.02], [8.67, 7.69, 10.37], [9.09, 0.83, 6.61], [6.72, 6.84, 8.74], [0.75, 0.66, 2.95], [2.0, 2.31, 0.73], [1.5, 4.77, 4.29], [8.47, 5.25, 1.43], [7.44, 7.72, 2.53], [4.93, 4.24, 4.71], [5.47, 7.57, 6.48], [8.09, 0.5, 1.85], [4.99, 3.0, 8.2], [6.2, 3.13, 2.68], [6.56, 4.25, 9.91], [4.35, 0.96, 1.43], [9.99, 6.23, 3.14], [3.94, 8.32, 1.06], [0.23, 8.84, 8.0], [0.82, 5.61, 8.07], [4.88, 0.81, 9.44], [0.84, 2.04, 8.57], [1.68, 5.35, 1.65], [6.77, 2.75, 6.14], [3.22, 3.09, 3.11], [6.71, 1.89, 0.53], [4.64, 5.6, 8.12], [5.93, 6.68, 0.57], [2.14, 10.35, 1.1], [4.86, 8.34, 4.02], [0.31, 4.19, 0.1], [2.33, 3.92, 9.02], [5.79, 0.06, 6.53], [5.96, 0.96, 3.98], [6.74, 5.18, 6.71], [8.5, 1.83, 4.09], [3.27, 0.44, 3.81], [8.29, 4.43, 4.38], [0.78, 8.11, 5.46], [3.16, 4.53, 6.52], [7.55, 9.05, 7.54], [3.35, 9.72, 6.05], [4.0, 6.12, 2.35], [2.58, 7.29, 7.35], [8.97, 5.1, 9.06], [7.9, 7.17, 5.09], [7.48, 9.82, 9.93], [6.24, 5.78, 3.13], [4.27, 3.78, 0.73], [9.0, 7.14, 7.6], [9.82, 10.37, 9.74], [9.59, 8.99, 2.2], [6.1, 9.47, 1.72]], "Pb": [[7.76, 9.88, 5.24], [1.1, 0.38, 6.74]], "Ti": [[6.12, 10.2, 8.33], [8.33, 1.21, 10.15], [8.94, 8.76, 8.82], [8.0, 8.99, 1.27], [3.75, 10.04, 10.28], [0.07, 3.89, 8.71], [10.22, 4.1, 5.05], [6.11, 0.87, 2.1], [4.98, 6.99, 9.5], [7.24, 6.92, 6.86], [0.91, 9.16, 1.98], [2.72, 1.32, 2.4], [8.07, 6.22, 3.57], [1.15, 6.71, 4.32], [4.85, 4.43, 2.87], [1.03, 1.0, 10.01], [2.4, 4.05, 0.38], [7.12, 2.95, 4.3], [4.48, 0.63, 5.25], [0.37, 7.22, 7.1], [2.53, 7.02, 1.18], [9.68, 1.57, 2.57], [10.25, 4.83, 1.82], [2.66, 3.47, 4.93], [8.31, 2.26, 7.26], [5.4, 2.84, 10.01], [2.74, 5.52, 8.1]]}}, "density": {"method": "The volume that VASP's r²SCAN+rVV10 gave after the learned potential's quench.", "known_error": "It was 4% from the measured density (root mean square) in 45 oxide glasses and dense films.", "g_per_cm3": 4.59}, "thermal_conductivity": {"method": "Calculated by the harmonic theory of Allen and Feldman, in r²SCAN+rVV10 without spin, by our plane-wave PAW DFT code. That relaxed the cell's atoms again at its volume, to 0.003 eV/Å, and found its force constants by perturbation theory, at 500 eV and Γ. They were interpolated to 4×4×4 wavevectors, with the long-ranged forces of the Born charges. A mode's diffusivity sums its couplings to the others by the heat flux, and we gave that sum's delta function a Gaussian's standard deviation of 1.2 meV, which is four spacings of the lower half of the modes. The modes have Bose–Einstein statistics, and the structure is frozen at every temperature. Anharmonicity, the long free paths of sound waves, any electrons' heat and a film's interfaces are left out.", "known_error": "It usually reads low, and it failed its check on films. For about 55 bulk oxide glasses at room temperature, it gave a median 0.8 of the measured value, and 0.65 to 1.1 for eight in ten. About a quarter of those were measured as diffusivities, which we multiplied by our own heat capacities. For 19 oxide and nitride films the median was 0.8 too, but that range was 0.5 to 1.6, and it predicted the changes between one laboratory's films no better than assuming none. In–Zn and In–Ga–Zn oxides read 0.45 to 0.75, and no oxide of Hf or Zr could be checked. Other temperatures are nearly unchecked, and the cold values can be much lower still, as Si₃N₄'s was at 100 K.", "at_300_k_w_per_m_k": 1.14, "along_x_y_and_z_at_300_k_w_per_m_k": [1.22, 1.08, 1.12], "by_temperature_w_per_m_k": {"100 K": 0.49, "150 K": 0.737, "200 K": 0.918, "250 K": 1.05, "300 K": 1.14, "400 K": 1.25, "500 K": 1.31, "600 K": 1.35}}, "dielectric_response": {"method": "Perturbation theory in r²SCAN+rVV10 by our DFT code, on a shifted 2×2×2 mesh, with the ions' part from the harmonic modes at Γ. One soft mode can dominate that part in a cell.", "known_error": "These weren't themselves checked against measurements. In 356 oxide cells both constants were a median 2% above those of a method in VASP, whose static constant erred by about 25% against measured oxides. That one was 1.6 to 1.8 times too high for five of nine films with much La or Zr, and only 0.4 to 0.6 of the four highest measured constants, those of Nb₂O₅, SrTa₂O₆, LaLuO₃ and a bismuth borate.", "electronic_dielectric_constant": 5.75, "static_dielectric_constant": 31.9, "mean_born_charges_e": {"Nb": 6.41, "O": -2.68, "Pb": 3.55, "Ti": 5.34}}, "run_times": ["r²SCAN+rVV10 relaxation, perturbation theory with a field and Allen–Feldman sums in our DFT code (99 atoms): 515 s on 16 vCPUs (AMD EPYC)."]}